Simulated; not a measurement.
{"formula": "C12H14O4S", "space_group": "P2_1", "property": "relaxed structure and formation energy", "method": {"name": "r²SCAN+rVV10", "program": "dft", "known_error": "On molecular and organic crystals with hydrogen in our tests, none with a Hubbard U, it put 14 formation energies 0.1 eV per atom below their measured enthalpies, and made volumes 5% too small, on average. Its competing phases and elements may have used any of our builds. Put on one zero, their energies agreed within 0.13 meV per atom in nine of ten, but about one magnetic run in fifty ended in another state."}, "notes": ["The hull is built from a list of measured and predicted phases of these elements, in the same method. Most of those were relaxed by a learned potential and then loosely by DFT, which in a few left the potential's cell as it was.", "The formation energy leaves out zero-point energy, which matters with so much hydrogen.", "The cohesive energy is relative to free atoms, and not to free molecules.", "An organic compound can lie far above the hull and still keep, since its bonds change only over high barriers.", "The groups are judged by their atoms' distances, and leave out bonds to metals.", "A label such as C1 counts that element's sites, in the structure's order.", "The formation energy is relative to graphite, H₂ molecules, O₂ molecules and orthorhombic S₈.", "Our list of phases has no other structure of this formula, so none was compared.", "In a crystal of molecules, the gap in r²SCAN+rVV10 was typically 35 to 45% narrower than by G₀W₀ in our tests."], "structure": {"cell": {"a": 6.564, "b": 9.833, "c": 9.473, "beta": 109.78}, "sites": [["C", "2a", 0.0067, -0.0012, 0.2672], ["C", "2a", 0.0163, 1, 0.6925], ["C", "2a", 0.0165, 0.8687, 0.3273], ["C", "2a", 0.1234, 0.519, 0.1108], ["C", "2a", 0.1763, 0.0894, 0.3329], ["C", "2a", 0.144, 0.6123, 0.9901], ["C", "2a", 0.1916, 0.5388, 0.8619], ["C", "2a", 0.1942, 0.8282, 0.4484], ["C", "2a", 0.3532, 0.0492, 0.4552], ["C", "2a", 0.3496, 0.6273, 0.8129], ["C", "2a", 0.3637, 0.9181, 0.5126], ["C", "2a", 0.4751, 0.1722, 0.0441], ["H", "2a", 0.0058, 0.6812, 0.9524], ["H", "2a", 0.1165, 0.2988, 0.7216], ["H", "2a", 0.104, 0.9072, 0.7381], ["H", "2a", 0.1115, 0.0634, 0.6444], ["H", "2a", 0.1407, 0.475, 0.3902], ["H", "2a", 0.1714, 0.1922, 0.2895], ["H", "2a", 0.199, 0.7261, 0.4925], ["H", "2a", 0.2796, 0.4462, 0.9106], ["H", "2a", 0.2659, 0.7151, 0.7482], ["H", "2a", 0.375, 0.0867, -0.0126], ["H", "2a", 0.376, 0.2571, 0.0568], ["H", "2a", 0.4185, 0.5678, 0.7427], ["H", "2a", 0.4807, 0.1215, 0.5082], ["H", "2a", 0.501, 0.8877, 0.609], ["O", "2a", 0.0115, 0.5786, 0.1868], ["O", "2a", 0.2029, 0.4066, 0.1381], ["O", "2a", 0.3014, 0.865, 0.0317], ["O", "2a", 0.4901, 0.6962, 0.2285], ["S", "2a", 0.3771, 0.7273, 0.0726]], "relaxed_in": "r²SCAN+rVV10", "before_relaxation": {"source": "a measured one from the Crystallography Open Database", "space_group": "P2_1", "cell": {"a": 6.704, "b": 10.094, "c": 9.545, "beta": 108.13}, "sites": [["C", "2a", 0.0037, 0, 0.269], ["C", "2a", 0.022, 0.9992, 0.7038], ["C", "2a", 0.035, 0.872, 0.3217], ["C", "2a", 0.125, 0.5151, 0.1027], ["C", "2a", 0.1508, 0.0959, 0.3357], ["C", "2a", 0.1538, 0.606, 0.9851], ["C", "2a", 0.1946, 0.5331, 0.8551], ["C", "2a", 0.2132, 0.8398, 0.4387], ["C", "2a", 0.326, 0.0627, 0.4523], ["C", "2a", 0.3514, 0.6169, 0.8039], ["C", "2a", 0.3565, 0.9343, 0.5035], ["C", "2a", 0.4764, 0.156, 0.058], ["H", "2a", 0.028, 0.6628, 0.9475], ["H", "2a", 0.0641, 0.3061, 0.7215], ["H", "2a", 0.092, 0.9168, 0.7425], ["H", "2a", 0.1094, 0.0501, 0.6595], ["H", "2a", 0.1113, 0.4801, 0.3701], ["H", "2a", 0.1314, 0.1838, 0.3016], ["H", "2a", 0.2341, 0.752, 0.473], ["H", "2a", 0.2648, 0.4484, 0.8934], ["H", "2a", 0.2822, 0.6958, 0.7506], ["H", "2a", 0.3861, 0.0802, 0.0162], ["H", "2a", 0.39, 0.2274, 0.0782], ["H", "2a", 0.4089, 0.5651, 0.7385], ["H", "2a", 0.425, 0.1283, 0.4968], ["H", "2a", 0.4756, 0.9122, 0.5828], ["O", "2a", 0.0142, 0.5747, 0.1778], ["O", "2a", 0.1939, 0.4045, 0.1267], ["O", "2a", 0.3209, 0.8457, 0.0283], ["O", "2a", 0.4922, 0.6767, 0.2128], ["S", "2a", 0.3848, 0.7108, 0.0627]]}}, "values": {"formation_energy_eV_per_atom": -0.284, "energy_above_hull_meV_per_atom": 191, "cohesive_energy_eV_per_atom": 4.79, "band_gap_eV": 4.59, "gap_is_direct": false, "least_direct_gap_eV": 4.61, "density_g_per_cm3": 1.47, "volume_Å3_per_atom": 9.28, "magnetic_order": "none", "covalent_groups_of_non_metals_per_formula_unit": {"C12H14O4S": 1}, "dimensions_of_bonding": 0, "is_polar": true, "nearest_neighbours_Å": {"C–H": 1.08, "C–O": 1.21, "C–C": 1.39, "O–S": 1.44}, "neighbours": {"C1": "3 C (1 at 1.39, 1 at 1.40 and 1 at 1.51 Å)", "C2": "3 H at 1.09 Å and 1 O at 1.44 Å", "C3, C5, C8, C9 and C11": "1 H at 1.08 to 1.09 Å and 2 C at 1.39 to 1.40 Å (C–C–C 119 to 121°)", "C4": "2 O at 1.21 and 1.33 Å (124° apart) and 1 C at 1.51 Å", "C6": "1 H at 1.09 Å, 2 C at 1.51 and 1.53 Å (C–C–C 114°) and 1 S at 1.85 Å", "C7": "1 H at 1.09 Å and 3 C (1 at 1.51, 1 at 1.53 and 1 at 1.54 Å)", "C10": "2 H at 1.09 Å (108° apart) and 2 C at 1.52 and 1.54 Å (C–C–C 106°)", "C12": "2 H at 1.09 Å (111° apart), 1 C at 1.52 Å and 1 S at 1.78 Å (C–C–S 104°)", "H1, H2, H3, H4, H5, H6, H7, H8, H9, H10, H11, H12, H13 and H14": "1 C at 1.08 to 1.09 Å", "O1": "2 C at 1.33 and 1.44 Å (116° apart)", "O2": "1 C at 1.21 Å", "O3 and O4": "1 S at 1.44 to 1.45 Å", "S": "2 O at 1.44 and 1.45 Å (119° apart) and 2 C at 1.78 and 1.85 Å"}, "lowest_mixture_of_other_formulas": [{"formula": "H2O", "space_group": "R-3", "share_of_atoms": 0.387, "formation_energy_eV_per_atom": -1.067, "structure_is_from": "the Materials Project"}, {"formula": "C", "share_of_atoms": 0.339}, {"formula": "CH4", "space_group": "I-43m", "share_of_atoms": 0.242, "formation_energy_eV_per_atom": -0.258, "structure_is_from": "the Materials Project"}, {"formula": "S", "share_of_atoms": 0.032}], "energy_above_that_mixture_meV_per_atom": 191}, "measured": ["Measured at 203 K: a = 6.704 Å, b = 10.094 Å, c = 9.545 Å and β = 108.13° (Cui et al., Chemical science, 2015; COD 1518276). The relaxed volume is 6.3% smaller. In the measured cell, the relaxed fractional coordinates put every atom but H within 0.25 Å of its measured place, and every H within 0.45 Å. A measured place of H is often rough, above all where it was found with X-rays, which hardly see H and put it too near the atom that it is bonded to."], "notes_on_the_results": {"notes": ["DFT reaches this structure both by itself and after a learned potential has taken the relaxation's first steps. No distortion of lower symmetry was looked for, except any that an order of spins or orbitals brings, so the crystal may be unstable against one.", "Its volume ends 6% smaller than in the measured structure from which it began. The calculation leaves out thermal and zero-point expansion.", "The strongest bonds, judged by their lengths, form separate C₁₂H₁₄O₄S groups, and the shortest contact between those is H–O at 2.15 Å. Between atoms other than H it is C–O at 3.06 Å.", "No moments survive from a start with parallel spins.", "The band gap is indirect, from a point near k = (0.33, 0, −0.11) to the zone-boundary point k = (0, 0, 0.5). The least direct gap lies at the zone-boundary point k = (0.5, 0, 0). Here k is in the reciprocal axes of the conventional cell."]}, "run_times": {"relaxation_and_ground_state": ["The learned potential PET-MAD, first guess at the structure, which DFT may not use (62 atoms): 46 s on 4 vCPUs (AMD EPYC).", "r²SCAN+rVV10 single point, 2 runs (62 atoms, 20 k-points, spin-polarised): 32 to 34 s each on 16 vCPUs (Intel Xeon).", "r²SCAN+rVV10 relaxation, 3 runs (62 atoms): from 23 s (12 k-points, 14 steps) to 53 s (20 k-points, 14 steps) on 16 vCPUs (Intel Xeon), summing to 1.8 min.", "r²SCAN+rVV10 single point with band energies, 2 runs (62 atoms, 20 k-points): 26 s (bands at 37 k-points) and 50 s (bands at 75 k-points) on 16 vCPUs.", "Together these used 69 vCPU-minutes."]}}